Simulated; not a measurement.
{"formula": "NH4LiPO3F", "space_group": "P2_1/c", "property": "large polarons", "method": {"name": "r²SCAN+rVV10, by Fröhlich's model and Feynman's solution of it, from the band masses, the Born charges and the vibrations at Γ, with the response to a field in r²SCAN", "program": "dft", "known_error": "In our tests on six simple semiconductors and halides, the electrons' coupling lay within 20% of the value that follows from measurements in five (listed by Devreese, arXiv:cond-mat/0004497) and was half of it in CuCl (whose measured phonon we took from memory), and holes, edges of d or f bands and compounds of Pb, Bi or Po weren't tested."}, "notes": ["Masses are in electron masses, at the polar phonons' energy from each band edge, and α is the Fröhlich coupling. The model leaves out short-range forces, which can trap a carrier whatever its α.", "The remaining notes are on the crystal's structure and ground state.", "The gap in r²SCAN+rVV10 is typically 20 to 30% too narrow, by our tests."], "structure": {"cell": {"a": 5.47, "b": 4.935, "c": 14.084, "beta": 91.36}, "sites": [["Li", "4e", 0.1835, 0.0601, 0.2459], ["P", "4e", 0.297, 0.5653, 0.1429], ["O", "4e", 0.1269, 0.0714, 0.7106], ["O", "4e", 0.2409, 0.6365, 0.6257], ["O", "4e", 0.4335, 0.012, 0.3397], ["N", "4e", 0.24, 0.5439, 0.4225], ["H", "4e", 0.0602, -0.0053, 0.9029], ["H", "4e", 0.2548, -0.0601, 0.9955], ["H", "4e", 0.3025, 0.7209, 0.3912], ["H", "4e", 0.3407, 0.1172, 0.8991], ["F", "4e", 0.2396, 0.0733, 0.5424]], "relaxed_in": "r²SCAN+rVV10", "starting_structure": "a measured one from the Crystallography Open Database"}, "values": {"electron_frohlich_coupling": 2.74, "electron_polaron_binding_meV": 195, "electron_polaron_mass_m_e": 0.93, "hole_frohlich_coupling": null, "hole_polaron_binding_meV": null, "hole_polaron_mass_m_e": null, "mean_longitudinal_polar_phonon_meV": 69}, "ground_state": {"method": "r²SCAN+rVV10", "program": "dft", "energy_above_hull_meV_per_atom": 0, "magnetic_order": "none"}, "notes_on_the_results": {"notes": ["ε∞ is 2.32 and ε₀ is 5.54, and 1/ε∞ − 1/ε₀, as a mean over directions, is 0.249. The longitudinal polar modes that screen most lie between 31 and 152 meV. One mean stands for them only roughly.", "Electrons, at Γ: the conductivity mass is 0.53, and α uses ⟨√m⟩² = 0.53. Summed over the polar modes, α is 2.74, and with a mean phonon of 69 meV the length √(ħ/2mω) is 10.2 Å. The polaron is bound by 195 meV, and its mass is 0.93.", "Holes, at Γ: their bands are flat in some direction, so they have no mass, and the model doesn't apply."]}, "run_times": {"this_property": ["r²SCAN+rVV10 finite-difference Γ-point phonons with their ground state (44 atoms, 32 k-points): 5.7 min on 16 vCPUs (AMD EPYC).", "r²SCAN DFPT permittivity and Born charges with their ground state (44 atoms, 32 k-points, further k-points of its own for the field's response): 27 s on 16 vCPUs (AMD EPYC).", "r²SCAN+rVV10 single point with band energies (44 atoms, 32 k-points, bands at 105 k-points): 14 s on 16 vCPUs (AMD EPYC).", "Together these used 1.7 vCPU-hours."]}}